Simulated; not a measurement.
{"formula": "ScRu", "space_group": "Pm-3m", "property": "phonon-limited electrical resistivity", "method": {"name": "Harmonic phonons and their coupling to the electrons by linear response in r²SCAN, without spin–orbit coupling, and then the Boltzmann equation, whose result our own script scales to the converged plasma energy", "program": "dft", "known_error": "In our tests it gave 0.35 to 1.6 times the measured resistivities of 37 compounds, and typically 0.85 times."}, "notes": ["The mesh of phonons stands for a supercell 14 Å wide. The electrons' smearing of 0.4 eV, with which the phonons were calculated, can hide a weak charge-density wave. For the sums over the Fermi surface, the phonons and their coupling were interpolated onto a much denser mesh.", "The wire is a square one along an edge of the cubic cell, whose walls scatter every electron diffusely. Wires in other directions may differ: in our two tests on cubic metals, they gave up to 7% more in NiAl, and about twice as much in ReO₃.", "In our tests on 20 superconductors, λ in r²SCAN was typically 1.5 times the value inferred from experiment."], "caution": "Some of these results are doubtful; see the notes after them.", "structure": {"cell": {"a": 3.193}, "sites": [["Sc", "1a", 0, 0, 0], ["Ru", "1b", 0.5, 0.5, 0.5]], "relaxed_in": "r²SCAN", "starting_structure": "a measured one from the Crystallography Open Database"}, "values": {"resistivity_300K_microohm_cm": 6.6, "resistivity_rise_300K_percent_per_K": 0.37, "resistivity_77K_microohm_cm": 0.97, "resistivity_of_8nm_wire_along_best_of_three_axes_300K_microohm_cm": 12, "current_weighted_mean_free_path_300K_nm": 11, "drude_lifetime_300K_fs": 13, "electronic_thermal_conductivity_by_wiedemann_franz_300K_W_per_m_K": 110, "plasma_energy_eV": 7.6, "root_mean_square_fermi_speed_1e6_m_per_s": 0.71, "states_of_both_spins_at_fermi_level_per_eV_per_atom": 0.71, "electron_phonon_coupling_lambda": 0.36, "transport_electron_phonon_coupling": 0.33, "phonon_energy_below_which_half_of_the_transport_coupling_lies_meV": 17, "phonon_energy_below_which_half_of_the_resistivity_at_77K_lies_meV": 16}, "ground_state": {"method": "r²SCAN", "program": "dft", "energy_above_hull_meV_per_atom": 0, "magnetic_order": "none"}, "notes_on_the_results": {"notes": ["The density of states is averaged over much less than 0.1 eV, and a mean over that range differs from it.", "In μΩ cm, the resistivity is 1207 times the transport coupling, λ_tr, over the square of the plasma energy in eV, times 0.95 for how fully 300 K excites the phonons, and times 0.99 for the rest: the current favours the states that scatter least, and the bands change within kT of the Fermi level. The rise with temperature and the value at 77 K are by Ziman's formula, which at 77 K lay 10 to 80% above the full Boltzmann equation in our tests.", "The mean free path isn't scaled to the converged plasma energy, and its convergence with the mesh for the Fermi surface wasn't checked. With an eighth of the points on the mesh for the Fermi surface, the resistivity comes out within 1%, and the wire's differs by 9%. The full mesh's density of states is within 3% of the converged one. The phonons' own mesh wasn't refined. At q = (0.5, 0, 0) and q = (0.5, 0.5, 0) in the reciprocal axes of the cell that is given, where a distortion would double the primitive cell, the phonons are merely interpolated, so an instability there could be missed."]}, "run_times": {"this_property": ["r²SCAN single point (2 atoms, 256 k-points): 5 s on 4 vCPUs (AMD EPYC).", "r²SCAN relaxation, 2 runs (2 atoms, 3 steps): 7 s (2,916 k-points) and 9 s (6,912 k-points) on 4 vCPUs (AMD EPYC).", "r²SCAN DFPT electron–phonon coupling with its ground state, Boltzmann resistivity and Eliashberg equations (2 atoms, 1,458 k-points, 54-point q-mesh, 35,152-point fine k- and q-mesh): 7.0 min on 16 vCPUs (AMD EPYC).", "Together these used 1.9 vCPU-hours."]}}